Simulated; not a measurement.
{"subject": "Diffusion of one W adatom on two layers of pseudomorphic Cu on Rh(111)", "series": ["Adatoms on two layers of pseudomorphic Cu on Rh(111), in which the adatom changes", "W adatoms on Rh(111), with a pseudomorphic cap beneath them, in which the cap changes"], "substrate": "The cell has Cu₃₂Rh₄₈ and one adatom, in 10.69 × 10.69 Å at 60°, and is 24.1 Å high. It was cut from the fcc crystal (a = 3.780 Å in PBEsol), with close-packed rows along x, and its lowest 32 atoms are held. The added element's arrangement is a chosen model, begun on the sites that continue the metal's own stacking, and wasn't compared with others, such as mixed, clustered or misfitted ones. The clean slab was relaxed in each semilocal method, also from one random shake, which found nothing lower by over 0.02 eV. No other reconstruction was tried, whatever the real face does.", "method": {"PBEsol": "Plane-wave PAW in the DFT code, with a cutoff of 420 eV (the middle of a smooth one), 3 × 3 k-points centred on Γ, Gaussian smearing of 0.15 eV extrapolated to zero, and a dipole correction. Spin is collinear, with a free moment. Each site and saddle is converged to 0.03 eV/Å on DFT's own forces, and each saddle's DFT curvature along its path is negative or nearly zero, unless a doubt says otherwise. Forces had an SCF tolerance of 1e-6 eV an atom, which is looser than the default. Each energy had the default, and the program's search for lower electronic states. In a magnetic slab that search keeps the order of the slab's moments.", "r²SCAN+rVV10": "Converged in the same way at its own lattice constant (+0.2%), with a cutoff of 450 eV. Its points began at PBEsol's, and it had no search of its own for other sites or paths.", "RPBE": "Converged in the same way at its own lattice constant (+1.9%), with a cutoff of 420 eV. Its points began at PBEsol's, and it had no search of its own for other sites or paths.", "search": "The learned potential PET-MAD-S v1.6.0, corrected to this case's 19 PBEsol points, proposed the structures. From 6 unlike places it found 1 site and traced 1 path between sites, and 1 exchange with one surface atom, of which DFT followed the lowest if it came within about 0.6 eV of the hops. Every energy here is DFT's, but which sites a saddle joins, and the stability of each point in other directions, rest on that corrected potential.", "left_out": "The energies have no zero-point or thermal part, and no spin–orbit coupling. The cell is neutral, and the surface has no defects but those named."}, "known_errors": ["No measurement on a strained, capped, alloyed or partly covered metal was compared. Against 87 measured barriers on flat faces, mostly of metals, r²SCAN+rVV10's median error is 26% (0.08 eV), more often too high than too low, which misses our mark of 20%. Between cases that share an adatom or a substrate and differ by over 0.1 eV, it has the right order in 169 of 186 pairs, with a mean error of 47% of the mean difference. The measurements have errors too, and those of different laboratories sometimes differ severalfold. On the 67 that all three have, the median errors are 25% in r²SCAN+rVV10, 26% in PBEsol and 19% in RPBE.", "Against 26 measured adsorption energies of metal atoms, nearly all on metals, r²SCAN+rVV10's median error is 26% (0.53 eV; always guessing the measured median gives 15%), and it binds too strongly in 21. That misses our mark of 10%.", "A harder search from other starts, begun on another potential, was made for 24 random cases of this sort. It changed none of 31 barriers by over 0.03 eV, and 2 more had a value in only one of the searches. Rearranged structures are only met by chance, and it met one over 0.1 eV below the usual search's lowest in 1 of those cases. In one its lowest site was 1.6 eV (20%) higher.", "In 15 random cases on flat metals, two more layers with a finer k-mesh and more vacuum changed barriers by a mean of 0.01 eV (2% of their mean size) and at most 0.03 eV, and adsorption energies by a mean of 0.04 eV (1% or less of their mean size) and at most 0.14 eV. In 1 case the larger cell gave no barrier. In one more the two cells' lowest sites were unlike structures, 2.8 eV apart.", "In 11 random cases on flat metals, a wider cell changed barriers by a mean of 0.01 eV (3% of their mean size) and at most 0.07 eV, and adsorption energies by a mean of 0.04 eV (1% of their mean size) and at most 0.11 eV. In one more the two cells' lowest sites were unlike structures, 1.1 eV apart."], "meanings": "An adsorption energy is from the clean slab and the free atom, and is negative where the atom binds. A barrier for hopping is the highest saddle on the lowest route that was found from the adatom's lowest site to a copy of it, less that site's energy. A structure counts as rearranged, and not as a site, if an atom of the slab has left its place, or if the adatom lies over 2 Å below where it would touch the slab from above (by covalent radii). In an exchange the adatom takes a surface atom's place, and that atom becomes the adatom. Its barrier also counts from the lowest site.", "doubts": ["Some of these results are doubtful; see the notes after them."], "energies_eV": {"barrier for hopping, in the easiest direction": {"PBEsol": 0.441, "r²SCAN+rVV10": 0.193, "RPBE": 0.053}, "barrier for exchange with a surface atom": {"PBEsol": 0.178, "r²SCAN+rVV10": 0.245, "RPBE": 0.254}, "adsorption energy": {"PBEsol": -4.185, "r²SCAN+rVV10": -3.384, "RPBE": -2.722}, "energy after an exchange, from the adatom's lowest site": {"PBEsol": -1.98}, "adsorption energy in the rearranged structure": {"PBEsol": -6.165}}, "agreement_between_methods": ["The barrier for hopping spans 0.388 eV among these 3 methods, or 169% of their mean size.", "The adsorption energy spans 1.463 eV among these 3 methods, or 43% of their mean size.", "Of the easiest hop and exchange, the easiest hop is lower in r²SCAN+rVV10 and RPBE, while exchange is lower in PBEsol.", "They agree on the sign of each energy that more than one of them gives."], "rates_per_second": {"about": "At 25, 100, 250 and 400 °C, for crossing one copy of that saddle from the site that its barrier counts from, by transition-state theory with no tunnelling or recrossing. The prefactors haven't been checked against measurements, and an error of 0.1 eV in a barrier changes a rate 49-fold at 25 °C and 5.6-fold at 400 °C.", "hopping, in the easiest direction": {"prefactor": "6.2e12, 7.8e12, 1.1e13, 1.4e13 (assumed to be kT/h, so these rates may be tenfold off or more)", "note": "The barrier is under 3 kT from 25 °C in RPBE. The motion is then no longer by separate hops, and the rate is only a scale.", "PBEsol": "2.2e5, 8.6e6, 6.2e8, 7.0e9", "r²SCAN+rVV10": "3.4e9, 1.9e10, 1.5e11, 5.0e11", "RPBE": "7.9e11, 1.5e12, 3.4e12, 5.6e12", "fastest_over_slowest": "3.6e6, 1.7e5, 5.5e3, 8.0e2"}, "exchange with a surface atom": {"prefactor": "6.2e12, 7.8e12, 1.1e13, 1.4e13 (assumed to be kT/h, so these rates may be tenfold off or more)", "PBEsol": "6.1e9, 3.1e10, 2.1e11, 6.5e11", "r²SCAN+rVV10": "4.5e8, 3.8e9, 4.8e10, 2.1e11", "RPBE": "3.2e8, 2.9e9, 3.9e10, 1.8e11", "fastest_over_slowest": "19, 11, 5.4, 3.7"}}, "routes_in_PBEsol": {"barrier for hopping, in the easiest direction": "Routes of this height span the whole plane. On the corrected potential one of them has 1 move, of 2.7 Å, and advances by (-2.7, 0.0) Å.", "barrier for exchange with a surface atom": "On the corrected potential the Cu atom that is pushed out ends 2.7 Å from where the adatom was."}, "sites_and_saddles_in_PBEsol": {"lowest site": {"place": "an hcp hollow (above an atom of the second layer)", "nearest_neighbours_A": "3 Cu at 2.33, 1 Cu at 2.60", "height_over_the_clean_slab's_outermost_atom_A": 0.91, "most_displaced_atom_of_the_slab": "Cu, by 0.59 Å", "adatom's_Bader_charge_e": 0.41, "adatom's_Hirshfeld_moment_muB": 1.25, "cell's_moment_muB": 1.52, "change_in_the_work_function_eV": -0.1, "atoms_around_the_adatom_A": "W 0.00 0.00 0.00; Cu -1.84 1.07 -0.95; Cu 1.84 1.07 -0.95; Cu 0.00 -2.13 -0.95; Cu 0.00 0.00 -2.60; Cu -2.43 -1.40 -0.83; Cu 2.43 -1.40 -0.83; Cu 0.00 2.81 -0.83; Cu -1.39 -2.34 -2.87; Cu -2.72 -0.03 -2.87; Cu -1.34 2.38 -2.87; Cu 1.39 -2.34 -2.87; Cu 2.73 -0.03 -2.87; Cu 1.34 2.38 -2.87"}, "saddle of the hop": {"energy_over_the_lowest_site_eV": 0.441, "place": "an fcc hollow (above no atom of the second layer)", "nearest_neighbours_A": "1 Cu at 2.37, 2 Cu at 2.41", "height_over_the_clean_slab's_outermost_atom_A": 1.59, "most_displaced_atom_of_the_slab": "Cu, by 0.31 Å", "adatom's_Bader_charge_e": 0.31, "adatom's_Hirshfeld_moment_muB": 2.61, "cell's_moment_muB": 3.05, "change_in_the_work_function_eV": -0.32, "adatom's_rough_share_of_the_motion_along_the_path": 0.45, "atoms_around_the_adatom_A": "W 0.00 0.00 0.00; Cu 0.00 1.71 -1.63; Cu -1.48 -1.06 -1.58; Cu 1.48 -1.06 -1.58; Cu -2.54 1.32 -1.50; Cu 2.54 1.32 -1.50; Cu 0.00 -3.20 -1.54; Cu -1.30 0.61 -3.51; Cu 1.31 0.60 -3.51; Cu 0.00 -1.68 -3.51"}, "saddle of the exchange": {"energy_over_the_lowest_site_eV": 0.178, "nearest_neighbours_A": "1 Cu at 2.29, 2 Cu at 2.34, 1 Cu at 2.42", "height_over_the_clean_slab's_outermost_atom_A": 0.49, "most_displaced_atom_of_the_slab": "Cu, by 1.16 Å, with its neighbours 2 Cu at 2.20, 1 W at 2.29, 2 Cu at 2.45 Å", "adatom's_Bader_charge_e": 0.48, "adatom's_Hirshfeld_moment_muB": 0.75, "cell's_moment_muB": 1.03, "change_in_the_work_function_eV": 0.08, "adatom's_rough_share_of_the_motion_along_the_path": 0.45, "atoms_around_the_adatom_A": "W 0.00 0.00 0.00; Cu 0.00 -2.26 -0.36; Cu -1.79 1.43 -0.49; Cu 1.79 1.43 -0.49; Cu 0.00 0.49 -2.37; Cu -2.51 -1.04 -0.38; Cu 2.51 -1.04 -0.38; Cu -1.33 -1.85 -2.37; Cu 1.33 -1.85 -2.38; Cu 0.00 3.35 -0.45; Cu -2.72 0.39 -2.42; Cu 2.72 0.39 -2.42; Cu 1.34 2.77 -2.44; Cu -1.34 2.77 -2.44; Cu -1.77 -3.56 -0.42; Cu 1.78 -3.56 -0.42"}, "end of the exchange": {"energy_over_the_lowest_site_eV": -1.98, "nearest_neighbours_A": "1 Cu at 2.44, 1 Cu at 2.50, 2 Cu at 2.51, 2 Cu at 2.62, 2 Cu at 2.65, 2 Cu at 2.72", "height_over_the_clean_slab's_outermost_atom_A": 0.03, "most_displaced_atom_of_the_slab": "Cu, by 2.45 Å, with its neighbours 2 Cu at 2.38, 1 W at 2.44 Å", "place": "in the place of the atom that it pushed out", "adatom's_Bader_charge_e": 0.51, "adatom's_Hirshfeld_moment_muB": 0.0, "change_in_the_work_function_eV": -0.13, "atoms_around_the_adatom_A": "W 0.00 0.00 0.00; Cu -1.41 -0.81 1.82; Cu -1.36 -0.78 -1.95; Cu 1.33 -0.82 -1.97; Cu -0.04 1.56 -1.97; Cu 1.30 2.28 0.02; Cu 2.62 -0.01 0.02; Cu 1.31 -2.31 0.04; Cu -1.34 2.28 0.04; Cu -1.33 -2.38 0.03; Cu -2.72 0.04 0.03; Cu 2.64 1.52 -1.93; Cu -0.02 -3.10 -1.94; Cu -2.69 1.54 -1.94"}}, "clean_surface": {"work_function_eV": {"PBEsol": 4.66, "r²SCAN+rVV10": 4.6, "RPBE": 4.34}, "top_layer's_d_band_centre_from_the_Fermi_level_eV": {"PBEsol": {"Cu": -2.29}}, "largest_Hirshfeld_moment_of_an_atom_muB": {"PBEsol": 0.0, "r²SCAN+rVV10": 0.44, "RPBE": 0.0}}, "free_atom": {"moment_muB": {"PBEsol": 6.0, "r²SCAN+rVV10": 6.0, "RPBE": 6.0}, "note": "Each is that method's lowest state, while the real atom has 4 unpaired electrons (by ASE's table)."}, "notes_on_the_results": {"doubts": ["PBEsol converged on a lower minimum than the one given, which the search's last paths don't include, so it may have missed a lower site.", "The search met a structure in which the atom has gone beneath the surface, or displaced or reacted with its atoms, and which is 1.98 eV lower in PBEsol. So any barriers are those of a metastable adatom. In PBEsol that structure is the exchange's end.", "At the lowest site the atom lies at least partly within the top layer, so it is no ordinary adatom, and a hop's barrier includes its climb out.", "For the saddle of the exchange, the program warned in r²SCAN+rVV10 that a lower magnetic order may exist.", "For the lowest site, saddle of the hop and saddle of the exchange, the program warned in r²SCAN+rVV10 that it couldn't confirm the electronic state as the lowest.", "For the clean slab, the program warned in RPBE that it couldn't rule out a lower magnetic state.", "The methods give the adatom unlike spins at its lowest site, with 1.2 μB in PBEsol, 2.4 μB in r²SCAN+rVV10 and 2.2 μB in RPBE.", "The clean slab is magnetic in r²SCAN+rVV10 (up to 0.44 μB on an atom), but not in PBEsol and RPBE. That magnetism may be an error of the functional, which its values then carry."]}, "run_times": ["r²SCAN+rVV10 relaxation of a bulk metal in the DFT code (1 atoms): 9 s on 8 vCPUs (AMD EPYC).", "r²SCAN+rVV10 relaxation of a clean slab (80 atoms): 2,062 s on 16 vCPUs (Intel Xeon).", "PBEsol relaxation of a bulk metal in the DFT code (1 atoms): 8 s on 8 vCPUs (AMD EPYC).", "PBEsol relaxation of a clean slab, 2 runs (80 atoms): 46 to 319 s each on 16 vCPUs (AMD EPYC).", "search for sites and paths on the learned potential PET-MAD-S v1.6.0 (81 atoms): 161 s on 8 vCPUs (AMD EPYC).", "PBEsol single points that steer the search in the DFT code, 5 runs (81 atoms): 17 to 32 s each on one H100.", "search for sites and paths on the learned potential PET-MAD-S v1.6.0, corrected to the DFT points so far, 3 runs (81 atoms): 214 to 331 s each on 8 vCPUs (AMD EPYC, Intel Xeon).", "PBEsol points that settle a minimum, and its search for lower states, in the DFT code, 3 runs (81 atoms): 34 to 40 s each on one H100.", "PBEsol points that settle a saddle, and its search for lower states, in the DFT code, 2 runs (81 atoms): 41 to 60 s each on one H100.", "PBEsol single point of a clean slab, with the search for lower states, in the DFT code (80 atoms): 616 s on 16 vCPUs (Intel Xeon).", "PBEsol states of a free atom in the DFT code (1 atoms): 13 s on 8 vCPUs (AMD EPYC).", "r²SCAN+rVV10 single point of a clean slab, with the search for lower states, in the DFT code (80 atoms): 842 s on 16 vCPUs (Intel Xeon).", "r²SCAN+rVV10 states of a free atom in the DFT code (1 atoms): 31 s on 8 vCPUs (AMD EPYC).", "r²SCAN+rVV10 points that settle a minimum, and its search for lower states, in the DFT code (81 atoms): 72 s on one H100.", "r²SCAN+rVV10 points that settle a saddle, and its search for lower states, in the DFT code, 2 runs (81 atoms): 89 to 98 s each on one H100.", "RPBE relaxation of a bulk metal in the DFT code (1 atoms): 8 s on 8 vCPUs (AMD EPYC).", "RPBE relaxation of a clean slab, 2 runs (80 atoms): 97 to 1,158 s each on 16 vCPUs (AMD EPYC, Intel Xeon).", "RPBE single point of a clean slab, with the search for lower states, in the DFT code (80 atoms): 799 s on 16 vCPUs (AMD EPYC).", "RPBE states of a free atom in the DFT code (1 atoms): 13 s on 8 vCPUs (AMD EPYC).", "RPBE points that settle a minimum, and its search for lower states, in the DFT code (81 atoms): 49 s on one H100.", "RPBE points that settle a saddle, and its search for lower states, in the DFT code, 2 runs (81 atoms): 51 to 72 s each on one H100."]}